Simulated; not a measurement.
{"material": "amorphous Tm₂O₃ on monolayer WSe₂", "family": "amorphous insulators on monolayer channels", "design": {"channel": "WSe2", "host": "Tm", "guest": null, "share": 0.4, "nitrogen": 0}, "what": "one periodic stack of partly crystallised Tm₂O₃ and monolayer WSe₂, with two interfaces", "formula": "Tm46W12H8O73Se24", "method": "A stack is periodic, with one perfect trigonal prismatic sheet of 12 formula units between the two faces of a film of the insulator. The film was melted and quenched alone by the learned potential PET-MAD, with every mass set to 25 u, and four hydrogens on each face, which extra anions balance (two H₂O in an oxide). Restraints kept it within 21 Å, the anions apart, and each hydrogen on an anion near its face. That potential, with D3's dispersion, laid the sheet on the film and set the stack's height. Then r²SCAN+rVV10 relaxed its atoms for up to about eight steps at Γ, and r²SCAN at one other k-point lined up the sheet and the film's middle by the potentials at their atoms. The insulator's edges are medians over 6 cells of the glass alone, which PET-MAD quenched and r²SCAN relaxed. They are from PBE0 with 1/ε∞ of exact exchange, in one snapshot of PET-MAD's zero-point and 300 K vibrations. The sheet is cut from the 2H crystal, as r²SCAN+rVV10 relaxes that. Its edges are the free sheet's in HSE06, each moved as spin–orbit coupling moves r²SCAN's. The code is our DFT code, but for the crystal, the spin–orbit shifts and the glass's ε∞, which are VASP's.", "check_against_measurements": {"summary": "This method failed its check, against 20 barriers for holes by photoemission on MoS₂ and WS₂ of one or more layers. A change of insulator was 1.31 eV off (root mean square), where 0.5 was allowed and predicting no change gives 1.28. The values were 1.0 eV off, and the worst, one each of TiO₂ and ZnO, 2.5 eV. Three changes of channel on silica were 0.95 eV off, against 0.57. Six conduction edges by internal photoemission were from 0.4 eV too low to 1.4 eV too high. These figures are from before hydrogen was tethered to the anions in the melt. The channel's gap, which the barrier for electrons subtracts, is unchecked, as are the density, the permittivity and the bonds.", "properties": {}}, "known_limit": "Where our DFT code holds a lanthanide's 4f shell in the core, it uses pslibrary's PAW files with an added f projector. That projector was set by agreement with VASP, so a repeat in VASP isn't wholly independent.", "caveats": ["The barriers rest on the dipoles of the film's faces, which the potential and the assumed amount of hydrogen set, and the standard errors leave that out. The potential feels no long-range field, and nothing keeps a film unpolarised. So a stack's barriers are for the film's middle, between faces whose own can differ by 2 eV. An insulator that is grown on a sheet may meet it quite differently, and its screening of the sheet's gap isn't included.", "A stack has a gap if r²SCAN gives it over 0.3 eV at its one k-point. The others are averaged in, and the mean is unsound if they are the majority.", "The learned potential treated Tm as Lu. DFT has Tm with its 4f shell in the core, so the edges leave out any 4f levels.", "By our own rule, a cell is partly crystallised if its cations' strongest Bragg peak is over half a perfect crystal's. Glassy ones have 0.15 to 0.4 of it, and some lie between.", "The hybrid's gaps of these glasses can miss those of real films by about 2 eV either way. Silica's is 9.9 eV against a measured 8.9 (Afanas'ev and Stesmans, 2000).", "The quick quench leaves defects in some films, such as molecules of water, or silicon with under four anions."], "this_stack": {"electron_barrier_ev": 2.513, "hole_barrier_ev": 1.38, "r2scan_gap_at_one_k_point_ev": 1.847}, "mean_of_all_stacks": {"electron_barrier_ev": 2.587, "hole_barrier_ev": 1.307, "percent_with_a_gap": 100.0}, "partly_crystallised": true, "strongest_bragg_peak_of_the_cations": 0.509, "closest_pair_across_without_hydrogen": {"atoms": "Se–O", "angstrom": 2.84}, "hydrogens_on_no_anion": 0, "oxygens_with_two_or_more_hydrogens": 0, "quench_ps": 14.4, "structure_from_learned_potential": {"lattice_angstrom": [[11.424, 0.0, 0.0], [-5.712, 9.894, 0.0], [0.0, 0.0, 22.272]], "sites_fractional": [["W", 0.1277, 0.6549, 0.0697], ["Se", 0.7921, 0.321, 0.9941], ["Se", 0.7891, 0.3188, 0.143], ["W", 0.2923, 0.9883, 0.0687], ["Se", 0.9601, 0.6535, 0.9952], ["Se", 0.9582, 0.656, 0.1415], ["W", 0.1221, 0.1523, 0.0696], ["Se", 0.7907, 0.819, 0.9927], ["Se", 0.7899, 0.8198, 0.1418], ["W", 0.2908, 0.4872, 0.0698], ["Se", 0.9572, 0.1539, 0.9944], ["Se", 0.9542, 0.1506, 0.1437], ["W", 0.4591, 0.8203, 0.0678], ["Se", 0.1254, 0.4868, 0.9962], ["Se", 0.1238, 0.4874, 0.1444], ["W", 0.4569, 0.319, 0.0698], ["Se", 0.1259, 0.9889, 0.9938], ["Se", 0.1245, 0.9861, 0.1433], ["W", 0.6238, 0.6532, 0.068], ["Se", 0.2891, 0.3193, 0.9952], ["Se", 0.2893, 0.3193, 0.1446], ["W", 0.7902, 0.9859, 0.0677], ["Se", 0.4561, 0.6517, 0.9932], ["Se", 0.4589, 0.6536, 0.1427], ["W", 0.6243, 0.153, 0.0682], ["Se", 0.2918, 0.8209, 0.9943], ["Se", 0.2951, 0.8226, 0.1431], ["W", 0.7903, 0.4859, 0.069], ["Se", 0.4587, 0.1549, 0.9939], ["Se", 0.4591, 0.1534, 0.1438], ["W", 0.958, 0.8225, 0.0678], ["Se", 0.6221, 0.4843, 0.9954], ["Se", 0.6251, 0.4876, 0.1439], ["W", 0.9575, 0.3195, 0.0697], ["Se", 0.6247, 0.9871, 0.9926], ["Se", 0.6246, 0.9864, 0.1423], ["O", 0.2594, 0.8094, 0.6903], ["Tm", 0.2353, 0.256, 0.8543], ["Tm", 0.7263, 0.2565, 0.4437], ["O", 0.7279, 0.959, 0.3412], ["O", 0.3905, 0.0392, 0.7789], ["O", 0.8211, 0.8259, 0.4086], ["O", 0.4429, 0.7887, 0.785], ["O", 0.9862, 0.208, 0.7385], ["O", 0.4683, 0.9219, 0.5792], ["O", 0.0886, 0.487, 0.7534], ["Tm", 0.2106, 0.8196, 0.3696], ["O", 0.1837, 0.1095, 0.7785], ["Tm", 0.6775, 0.8792, 0.5932], ["O", 0.3938, 0.8062, 0.3869], ["O", 0.1161, 0.4265, 0.5028], ["Tm", 0.485, 0.474, 0.7798], ["Tm", 0.5384, 0.9674, 0.3301], ["O", 0.5827, 0.1955, 0.5169], ["O", 0.9838, 0.6988, 0.6125], ["Tm", 0.9295, 0.3137, 0.5601], ["Tm", 0.274, 0.5259, 0.5701], ["Tm", 0.457, 0.8795, 0.4807], ["O", 0.6437, 0.8593, 0.499], ["O", 0.1278, 0.598, 0.3941], ["Tm", 0.0456, 0.4926, 0.3079], ["Tm", 0.8256, 0.6468, 0.4172], ["O", 0.0206, 0.0667, 0.4977], ["Tm", 0.3486, 0.1489, 0.3597], ["O", 0.8493, 0.8451, 0.7489], ["Tm", 0.8432, 0.6583, 0.7942], ["Tm", 0.8832, 0.776, 0.6633], ["Tm", 0.645, 0.7955, 0.7711], ["O", 0.5294, 0.6258, 0.3983], ["Tm", 0.4885, 0.3163, 0.5222], ["O", 0.6715, 0.145, 0.2765], ["O", 0.5154, 0.7821, 0.2759], ["Tm", 0.9945, 0.9544, 0.3465], ["Tm", 0.8082, 0.0939, 0.6886], ["O", 0.2435, 0.8467, 0.481], ["Tm", 0.4154, 0.7472, 0.6817], ["O", 0.1308, 0.7169, 0.2763], ["O", 0.4195, 0.3338, 0.3058], ["Tm", 0.6429, 0.3444, 0.8434], ["Tm", 0.5178, 0.4336, 0.3858], ["O", 0.7965, 0.5412, 0.8804], ["Tm", 0.0587, 0.099, 0.5893], ["O", 0.7304, 0.5842, 0.6994], ["Tm", 0.582, 0.1289, 0.6055], ["Tm", 0.0915, 0.6111, 0.4901], ["O", 0.1674, 0.9877, 0.3995], ["O", 0.6467, 0.5061, 0.4753], ["O", 0.3721, 0.2667, 0.4427], ["O", 0.622, 0.3908, 0.607], ["O", 0.1656, 0.113, 0.2905], ["O", 0.4199, 0.451, 0.5537], ["O", 0.4462, 0.3342, 0.8571], ["Tm", 0.9212, 0.308, 0.8131], ["Tm", 0.5427, 0.5322, 0.6398], ["O", 0.3611, 0.3572, 0.6928], ["O", 0.7213, 0.6914, 0.5835], ["Tm", 0.0876, 0.2563, 0.4476], ["Tm", 0.8598, 0.1667, 0.3075], ["O", 0.8837, 0.9654, 0.6339], ["Tm", 0.3213, 0.5953, 0.3961], ["O", 0.758, 0.0141, 0.7873], ["Tm", 0.572, 0.0336, 0.7827], ["O", 0.8773, 0.2007, 0.4735], ["O", 0.3924, 0.0952, 0.638], ["Tm", 0.7318, 0.3923, 0.6969], ["Tm", 0.2356, 0.3421, 0.2903], ["Tm", 0.5568, 0.641, 0.5032], ["O", 0.0039, 0.8646, 0.8414], ["O", 0.0943, 0.2958, 0.6118], ["O", 0.0121, 0.7343, 0.7312], ["O", 0.856, 0.3288, 0.3562], ["O", 0.3649, 0.9916, 0.322], ["O", 0.6247, 0.903, 0.6846], ["O", 0.6172, 0.0409, 0.4225], ["O", 0.1905, 0.7564, 0.8469], ["O", 0.1829, 0.6589, 0.5774], ["O", 0.1521, 0.9838, 0.5772], ["O", 0.875, 0.4402, 0.5022], ["Tm", 0.0952, 0.9184, 0.4881], ["Tm", 0.1778, 0.3695, 0.708], ["O", 0.371, 0.6545, 0.4883], ["O", 0.0413, 0.317, 0.2707], ["O", 0.8792, 0.4839, 0.261], ["O", 0.0511, 0.4732, 0.8729], ["Tm", 0.9633, 0.0356, 0.7969], ["O", 0.5881, 0.2827, 0.3809], ["Tm", 0.0753, 0.6082, 0.6709], ["O", 0.9587, 0.7055, 0.4899], ["Tm", 0.2362, 0.5991, 0.8165], ["O", 0.8597, 0.8346, 0.2761], ["O", 0.2464, 0.5529, 0.6637], ["O", 0.6498, 0.6392, 0.8214], ["Tm", 0.2631, 0.8834, 0.6007], ["O", 0.2778, 0.5562, 0.293], ["O", 0.6966, 0.1955, 0.8422], ["O", 0.6701, 0.1705, 0.7033], ["Tm", 0.6733, 0.7566, 0.3256], ["O", 0.5082, 0.6292, 0.7165], ["O", 0.9749, 0.1228, 0.3753], ["O", 0.2337, 0.38, 0.3816], ["O", 0.2825, 0.4342, 0.8058], ["Tm", 0.7884, 0.9991, 0.4368], ["O", 0.7702, 0.1156, 0.5946], ["Tm", 0.3743, 0.1791, 0.719], ["O", 0.991, 0.7473, 0.3565], ["O", 0.891, 0.4259, 0.631], ["O", 0.826, 0.4438, 0.7825], ["Tm", 0.9077, 0.6774, 0.2718], ["O", 0.4897, 0.6859, 0.5996], ["O", 0.0265, 0.1985, 0.8585], ["O", 0.7149, 0.5653, 0.3312], ["Tm", 0.6979, 0.3339, 0.2995], ["Tm", 0.1836, 0.8856, 0.7787], ["Tm", 0.8157, 0.5508, 0.563], ["O", 0.5582, 0.3344, 0.754], ["H", 0.1841, 0.0841, 0.2527], ["H", 0.1933, 0.7466, 0.2431], ["H", 0.5312, 0.7994, 0.2334], ["H", 0.3538, 0.64, 0.2771], ["H", 0.0193, 0.8585, 0.8835], ["H", 0.2253, 0.7955, 0.8858], ["H", 0.01, 0.5282, 0.8797], ["H", 0.7576, 0.5815, 0.9055]]}, "structure_after_r2scan": {"lattice_angstrom": [[11.424, 0.0, 0.0], [-5.712, 9.894, 0.0], [0.0, 0.0, 22.272]], "sites_fractional": [["W", 0.0662, 0.6726, 0.0703], ["Se", 0.7313, 0.3384, 0.9948], ["Se", 0.7278, 0.3364, 0.1439], ["W", 0.2314, 0.0076, 0.0686], ["Se", 0.9005, 0.6745, 0.9955], ["Se", 0.8983, 0.6744, 0.1425], ["W", 0.0639, 0.1721, 0.0685], ["Se", 0.7328, 0.8402, 0.9925], ["Se", 0.7305, 0.8396, 0.1429], ["W", 0.2308, 0.5056, 0.0678], ["Se", 0.8986, 0.1745, 0.9932], ["Se", 0.8966, 0.17, 0.1443], ["W", 0.3998, 0.8397, 0.067], ["Se", 0.0618, 0.5059, 0.9957], ["Se", 0.0668, 0.5052, 0.1448], ["W", 0.4008, 0.3399, 0.0682], ["Se", 0.065, 0.0072, 0.9931], ["Se", 0.0649, 0.007, 0.144], ["W", 0.5653, 0.6722, 0.0674], ["Se", 0.2321, 0.3382, 0.9931], ["Se", 0.2333, 0.3396, 0.1427], ["W", 0.7311, 0.0064, 0.0678], ["Se", 0.3976, 0.6713, 0.9919], ["Se", 0.3977, 0.6721, 0.1416], ["W", 0.563, 0.1696, 0.0684], ["Se", 0.2303, 0.8392, 0.994], ["Se", 0.2357, 0.8424, 0.1428], ["W", 0.7305, 0.5056, 0.069], ["Se", 0.3979, 0.172, 0.993], ["Se", 0.3986, 0.1729, 0.1439], ["W", 0.8992, 0.8422, 0.0689], ["Se", 0.5666, 0.5059, 0.9927], ["Se", 0.5648, 0.5072, 0.144], ["W", 0.8978, 0.3384, 0.0705], ["Se", 0.5655, 0.0061, 0.9919], ["Se", 0.564, 0.0037, 0.1433], ["O", 0.2729, 0.8033, 0.6929], ["Tm", 0.2509, 0.2547, 0.8535], ["Tm", 0.7394, 0.252, 0.4432], ["O", 0.7453, 0.9539, 0.3416], ["O", 0.4078, 0.036, 0.783], ["O", 0.8412, 0.8231, 0.409], ["O", 0.4659, 0.7949, 0.7823], ["O", 0.0073, 0.2013, 0.7426], ["O", 0.4755, 0.9081, 0.5829], ["O", 0.0935, 0.472, 0.7508], ["Tm", 0.2244, 0.813, 0.3701], ["O", 0.2007, 0.1074, 0.7781], ["Tm", 0.7071, 0.8727, 0.5926], ["O", 0.4095, 0.8022, 0.3878], ["O", 0.1326, 0.4201, 0.5027], ["Tm", 0.5049, 0.4705, 0.7794], ["Tm", 0.5535, 0.9614, 0.3306], ["O", 0.5976, 0.1849, 0.5182], ["O", 0.0146, 0.7112, 0.6127], ["Tm", 0.9429, 0.3079, 0.5588], ["Tm", 0.2892, 0.5201, 0.5718], ["Tm", 0.4731, 0.875, 0.4824], ["O", 0.6589, 0.8538, 0.4993], ["O", 0.1434, 0.5899, 0.3928], ["Tm", 0.0595, 0.487, 0.3058], ["Tm", 0.8384, 0.639, 0.4192], ["O", 0.0289, 0.0607, 0.4976], ["Tm", 0.3653, 0.1426, 0.3588], ["O", 0.8674, 0.8372, 0.7525], ["Tm", 0.8602, 0.6517, 0.7981], ["Tm", 0.9003, 0.7698, 0.6669], ["Tm", 0.6609, 0.7916, 0.7712], ["O", 0.5472, 0.6227, 0.3983], ["Tm", 0.5008, 0.3061, 0.5245], ["O", 0.6851, 0.138, 0.2739], ["O", 0.5313, 0.7758, 0.2753], ["Tm", 0.01, 0.9499, 0.3447], ["Tm", 0.8314, 0.091, 0.6892], ["O", 0.2549, 0.838, 0.4798], ["Tm", 0.4391, 0.7535, 0.6762], ["O", 0.1431, 0.7098, 0.2765], ["O", 0.4359, 0.3282, 0.3037], ["Tm", 0.6572, 0.3346, 0.8457], ["Tm", 0.528, 0.4266, 0.3863], ["O", 0.7873, 0.5335, 0.8865], ["Tm", 0.083, 0.1011, 0.5884], ["O", 0.7445, 0.5771, 0.7025], ["Tm", 0.5963, 0.1169, 0.6073], ["Tm", 0.109, 0.6055, 0.4896], ["O", 0.1819, 0.9825, 0.3979], ["O", 0.6563, 0.4956, 0.4757], ["O", 0.3852, 0.2578, 0.4432], ["O", 0.6386, 0.3858, 0.6086], ["O", 0.1833, 0.1064, 0.2885], ["O", 0.4338, 0.4436, 0.5544], ["O", 0.4616, 0.334, 0.8605], ["Tm", 0.9435, 0.3013, 0.8153], ["Tm", 0.5595, 0.5272, 0.6404], ["O", 0.3806, 0.3519, 0.6922], ["O", 0.7437, 0.6886, 0.5854], ["Tm", 0.1066, 0.2521, 0.4465], ["Tm", 0.8741, 0.1617, 0.3063], ["O", 0.9134, 0.9646, 0.6362], ["Tm", 0.3382, 0.5917, 0.3959], ["O", 0.7779, 0.0121, 0.7869], ["Tm", 0.5914, 0.0317, 0.7843], ["O", 0.8944, 0.1999, 0.4709], ["O", 0.4074, 0.0828, 0.6417], ["Tm", 0.7499, 0.3875, 0.6996], ["Tm", 0.2494, 0.3339, 0.2904], ["Tm", 0.5706, 0.6346, 0.5035], ["O", 0.0266, 0.8559, 0.8429], ["O", 0.1099, 0.2964, 0.6126], ["O", 0.0247, 0.7199, 0.7331], ["O", 0.8683, 0.3242, 0.3533], ["O", 0.3778, 0.983, 0.3204], ["O", 0.6526, 0.8972, 0.6828], ["O", 0.6334, 0.0358, 0.4223], ["O", 0.207, 0.7423, 0.8453], ["O", 0.1981, 0.6501, 0.5782], ["O", 0.1894, 0.0014, 0.5698], ["O", 0.8888, 0.4352, 0.5013], ["Tm", 0.1073, 0.9123, 0.4862], ["Tm", 0.1946, 0.3613, 0.7067], ["O", 0.3854, 0.6488, 0.4884], ["O", 0.0561, 0.3117, 0.2685], ["O", 0.8908, 0.4761, 0.2565], ["O", 0.1003, 0.4669, 0.8716], ["Tm", 0.9799, 0.0265, 0.7995], ["O", 0.5992, 0.2733, 0.3796], ["Tm", 0.0921, 0.6013, 0.6711], ["O", 0.9733, 0.6983, 0.4911], ["Tm", 0.2609, 0.5969, 0.8051], ["O", 0.8727, 0.8273, 0.2741], ["O", 0.2698, 0.5538, 0.6679], ["O", 0.6646, 0.637, 0.8233], ["Tm", 0.2691, 0.8751, 0.6013], ["O", 0.2913, 0.5485, 0.2913], ["O", 0.7172, 0.1894, 0.8463], ["O", 0.6903, 0.1666, 0.7038], ["Tm", 0.6886, 0.751, 0.3257], ["O", 0.5242, 0.6262, 0.7164], ["O", 0.9957, 0.1218, 0.3731], ["O", 0.2588, 0.3766, 0.3814], ["O", 0.2991, 0.4282, 0.8018], ["Tm", 0.8058, 0.9953, 0.4377], ["O", 0.7891, 0.1087, 0.5943], ["Tm", 0.3904, 0.173, 0.7209], ["O", 0.0045, 0.7398, 0.3585], ["O", 0.9064, 0.4288, 0.6288], ["O", 0.8402, 0.4384, 0.7877], ["Tm", 0.918, 0.6682, 0.2746], ["O", 0.5103, 0.6815, 0.5978], ["O", 0.0393, 0.1858, 0.8638], ["O", 0.7298, 0.5588, 0.3312], ["Tm", 0.7086, 0.3268, 0.2974], ["Tm", 0.2028, 0.8751, 0.7775], ["Tm", 0.837, 0.548, 0.5654], ["O", 0.575, 0.3267, 0.7567], ["H", 0.2145, 0.0806, 0.2534], ["H", 0.2099, 0.7456, 0.2451], ["H", 0.5537, 0.7991, 0.2336], ["H", 0.367, 0.6327, 0.2756], ["H", 0.0456, 0.8479, 0.8843], ["H", 0.2446, 0.7848, 0.8833], ["H", 0.0707, 0.5308, 0.8805], ["H", 0.7276, 0.5696, 0.8945]]}, "definitions": "The barrier for holes is the channel's valence edge less the insulator's, and that for electrons is the insulator's conduction edge less the channel's. By our own rule, the glass's valence edge passes over one filled level for every 20 anions, which in oxides usually puts it 0.2 to 0.7 eV under the highest, and with nitrogen can put it further. Its conduction edge passes over up to as many empty levels that are spread over fewer than ten atoms.", "run_times": ["r²SCAN and HSE06 on the channel in our DFT code, 2 runs (3 to 12 atoms): 24 to 45 s each on 16 vCPUs (AMD EPYC, Intel Xeon).", "melt, quench and vibrations of the glass with PET-MAD, 6 runs (100 atoms): 1,040 to 2,305 s each on 4 vCPUs (AMD EPYC, Intel Xeon).", "r²SCAN relaxation of the glass in our DFT code, 6 runs (100 atoms): 101 to 878 s each on 16 vCPUs (AMD EPYC, Intel Xeon).", "levels of the glass in our DFT code, once with HSE06 and twice with dielectric-dependent PBE0, 6 runs (100 atoms): 205 to 472 s each on 16 vCPUs (AMD EPYC, Intel Xeon).", "melt and quench of the film with PET-MAD, 16 runs (127 atoms): 1,389 to 2,762 s each on 4 vCPUs (AMD EPYC).", "relaxation of the sheet on the film with PET-MAD and D3, 16 runs (163 atoms): 374 to 580 s each on 4 vCPUs (AMD EPYC, Intel Xeon).", "r²SCAN+rVV10 relaxation of the stack in our DFT code, 16 runs (163 atoms): 100 to 180 s each on 16 vCPUs (AMD EPYC)."]}